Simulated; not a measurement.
{"formula": "Pd12Cu6Au", "space_group": "R-3", "property": "Bader charges", "method": {"name": "r²SCAN, with Bader's analysis of the density", "program": "our DFT code", "known_error": "In our tests on over 100 crystals, our DFT code's and VASP's mean charges of an element differed by 0.01 e in the median, and by about 0.3 e at most, in perchlorates, where our DFT code's match a calculation with all the electrons."}, "notes": ["A Bader charge is not an oxidation state: in a salt it's usually smaller, and in an alloy it also counts how the atoms share the space.", "Our own script averages the atoms' charges, and gives any maximum of the density on a bond between two like atoms of a non-metal or metalloid to those atoms.", "Electrons between the atoms, as in an electride, count as an atom's unless the density has a maximum there.", "The values leave out spin–orbit coupling."], "values": {"mean_charges_e": {"Pd": -0.12, "Cu": 0.26, "Au": -0.17}, "mean_basin_volumes_Å3": {"Pd": 15.2, "Cu": 11.4, "Au": 16.6}}, "structure": {"cell": {"a": 11.822, "c": 6.631}, "sites": [["Pd", "18f", 0.0129, 0.1428, 0.6617], ["Pd", "18f", 0.0648, 0.5598, 0.6718], ["Cu", "18f", 0.0335, 0.2804, 0.33], ["Au", "3a", 0, 0, 0]], "relaxed_in": "r²SCAN", "starting_structure": "a calculated one from the Alexandria database"}, "ground_state": {"method": "r²SCAN", "program": "our DFT code", "energy_above_hull_meV_per_atom": 19, "magnetic_order": "none"}, "run_times": {"this_property": ["Our DFT code, r²SCAN single point with Bader charges (19 atoms, 392 k-points): 40 s on 16 vCPUs (Intel Xeon)."]}}